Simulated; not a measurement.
{"formula": "LuAgO2", "space_group": "R-3m", "property": "electronic permittivity and Born charges", "method": {"name": "HSE06 perturbation theory, with the ions held, on the structure from r²SCAN", "program": "dft", "known_error": "In our tests of HSE06 on 19 crystals without moments, the electronic permittivity was typically 2% from the measured one, and at worst 35% too low."}, "notes": ["The indices and the reflectance, at normal incidence, hold well below the gap and above the vibrations, and the polarisability is by Clausius and Mossotti's relation. A single permittivity is a mean over directions, and the single index and the reflectance follow from the mean electronic permittivity. The principal indices are listed lowest first, and the birefringence is their spread.", "Tensors have x along a and y in the plane of a and b, and a Born tensor is that of the atom at its site's listed position, with a row for each direction of the field.", "The structure's stability wasn't tested in HSE06.", "The remaining notes are on the crystal's structure and ground state.", "r²SCAN puts Cu's and Ag's filled d levels too high, so such a compound's gap is typically 0.8 to 1.5 eV too narrow, and can close."], "caution": "Some of these results are doubtful; see the notes after them.", "values": {"electronic_permittivity": 4.35, "refractive_index": 2.09, "principal_refractive_indices": [2.048, 2.104, 2.104], "birefringence": 0.056, "reflectance_below_the_gap": 0.124, "electronic_polarisability_Å3_per_formula_unit": 7.86, "electronic_permittivity_tensor": [[4.43, 0, 0], [0, 4.43, 0], [0, 0, 4.19]], "born_charges_e": [{"site": "Ag", "mean": 0.86, "tensor": [[0.4, 0, 0], [0, 0.4, 0], [0, 0, 1.77]]}, {"site": "Lu", "mean": 3.79, "tensor": [[4.09, 0, 0], [0, 4.09, 0], [0, 0, 3.17]]}, {"site": "O", "mean": -2.32, "tensor": [[-2.25, 0, 0], [0, -2.25, 0], [0, 0, -2.47]]}]}, "structure": {"cell": {"a": 3.4, "c": 18.7}, "sites": [["Ag", "3a", 0, 0, 0], ["Lu", "3b", 0, 0, 0.5], ["O", "6c", 0, 0, 0.1106]], "relaxed_in": "r²SCAN", "starting_structure": "a calculated one from the Materials Project"}, "ground_state": {"method": "r²SCAN", "program": "dft", "energy_above_hull_meV_per_atom": 0, "magnetic_order": "none"}, "notes_on_the_results": {"notes": ["Those differ slightly, which adds to the error of any difference between the runs, and can by itself fail a check.", "The field's first k-mesh was too coarse, so HSE06's response is from a finer one."]}, "run_times": {"this_property": ["HSE06 single point (4 atoms, 49 k-points): 5 s on 16 vCPUs (AMD EPYC).", "HSE06 DFPT permittivity and Born charges with their ground state (4 atoms, 49 k-points): 54 s on 16 vCPUs (AMD EPYC).", "HSE06 DFPT permittivity and Born charges with their ground state (4 atoms, 196 k-points, further k-points of its own for the field's response): 22 s on 16 vCPUs (AMD EPYC).", "Together these used 22 vCPU-minutes."]}}